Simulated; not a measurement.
{"subject": "Segregation of H as an interstitial to the coincidence interface of B20 CoSi(001) with bcc Ta(110)", "series": ["Guests as interstitials at the coincidence interface of B20 CoSi(001) with bcc Ta(110), in which the guest changes", "H as an interstitial at the interfaces of CoSi (B20), in which the other material or the faces that meet changes"], "method": "Plane-wave PAW r²SCAN, at a cutoff of 510 eV, with no spin–orbit coupling, zero-point energy or entropy. The periodic cell has 204 sites and one guest for every 1.15 nm² of the interface, 8.8 Å from its images. Its size is fixed, and its second interface, whose atoms are held, is 13.6 Å away across the CoSi. The learned potential PET-MAD proposed forms at the interface from 66 starts. r²SCAN relaxed 10 of those forms, mostly the likeliest to be lowest. The perfect crystal, in a cell of 128 sites, was searched likewise. Throughout, the perfect crystal included, the guest is an added atom. It may prefer another sort of site, which isn't compared here. A guest beside a vacancy wasn't tried, and a large one may lie lower there. Nor was it tried on the sites of the Ta or inside that, where it may lie lower. Relaxations ran to 0.015 eV/Å, looser than the program's default, on 3 k-points with a Gaussian smearing of 0.25 eV. Each energy is a single point on 22 k-points, at a smearing of 0.15 eV, with a search for lower electronic states, extrapolated to no smearing. In those the program solves a few k-points and interpolates to the rest, which isn't its default, and the search's trials take a coarser mesh. The other cells' meshes are about as dense. The other methods are such single points on r²SCAN's lowest structures, scaled to their own volume of CoSi: PBEsol (480 eV, lengths × 1.0007) and RPBE (480 eV, lengths × 1.0174). Neighbours are an element's atoms up to 1.25 times as far as its nearest. A segregation energy is a form's energy less that of the guest's lowest form in the perfect crystal, so a negative one means that the interface binds it. Whether the guest would dissolve or precipitate isn't tested.", "known_errors": "In our tests on 6 cases at interfaces, twice the area moved the lowest segregation energy by 0.04 eV on average (8% of the mean size, and at most 0.11 eV), and the change in the work of separation by 0.07 eV on average (8% of the mean size, and at most 0.18 eV). Harder searches on other potentials found a form over 0.05 eV lower, in the bulk or at the interface, in none of 20 random cases, and on the faces in 4 of 20. None of those tests had a compound wire or SiO2. An added guest in a conducting compound has many forms. ", "lab_check": "Too few measurements could be compared to pass or fail our segregation energies at interfaces. Against the only one, a loosely measured enthalpy at Al's interface with Al₂O₃, r²SCAN bound the guest too weakly, by 57% of the measured size.", "clean_interface": {"method": "r²SCAN", "surface_cells_of_wire_and_partner": [6, 15], "angle_between_their_shortest_lattice_vectors_deg": 1.0, "wire_strain_percent": 0, "partner_principal_strains_percent": [2.7, -3.2], "wire_thickness_A": 13.6, "partner_thickness_A": 9.3, "wire_atoms_in_a_full_layer": 24, "wire_atoms_added_at_the_interface": 0, "wires_outer_layers": [{"atoms": 24, "spacing_from_the_partners_first_layer_A": 2.4}], "pairs_across_the_interface": {"Co-Ta": {"shortest_A": 2.35, "within_3.55_A": {"pairs_per_nm2": 30.4, "mean_A": 2.98}}, "Si-Ta": {"shortest_A": 2.47, "within_3.37_A": {"pairs_per_nm2": 27.8, "mean_A": 2.87}}}, "work_of_separation_J_m2": 3.81, "work_of_parting_one_layer_within_the_wire_J_m2": 3.12, "doubts": ["Some of these results are doubtful; see the notes after them."], "found_by": "learned potentials' searches over translations and the number of the wire's formula units, with the lowest forms relaxed in r²SCAN. The orientation and termination were chosen, and the interface was kept sharp.", "notes_on_the_results": {"doubts": ["It has an electronic state 0.09 eV a cell below the one in which it was relaxed."]}}, "doubts": ["Some of these results are doubtful; see the notes after them."], "in_the_perfect_crystal": [{"form": "interstitial", "r²SCAN": {"nearest_site_of_the_clean_cell_A": 1.65, "guest_to_neighbours_A": {"Co": [1.65, 1.65, 1.65], "Si": [2.07, 2.07, 2.07, 2.31]}, "guest_Voronoi_volume_A3": 6.2, "largest_move_of_the_host_A": 0.09, "guest_Bader_charge_e": -0.28}}, {"form": "interstitial", "r²SCAN": {"nearest_site_of_the_clean_cell_A": 1.39, "guest_to_neighbours_A": {"Co": [1.44], "Si": [1.76, 1.76, 1.76]}, "guest_Voronoi_volume_A3": 6.5, "largest_move_of_the_host_A": 0.14, "guest_Bader_charge_e": -0.65, "above_the_lowest_eV": 1.13}}], "at_the_interface": [{"form": "interstitial, 1.5 Å from the plane, towards the Ta", "such_places_per_nm2": 0.87, "r²SCAN": {"nearest_site_of_the_clean_cell_A": 1.88, "guest_to_neighbours_A": {"Ta": [1.95, 1.95, 1.97, 1.98]}, "guest_Voronoi_volume_A3": 10.6, "largest_move_of_the_host_A": 0.07, "guest_Bader_charge_e": -0.7, "segregation_energy_eV": -1.37}}, {"form": "interstitial, 1.5 Å from the plane, towards the Ta", "such_places_per_nm2": 0.87, "r²SCAN": {"nearest_site_of_the_clean_cell_A": 1.88, "guest_to_neighbours_A": {"Ta": [1.95, 1.95, 1.95, 1.96]}, "guest_Voronoi_volume_A3": 10.6, "largest_move_of_the_host_A": 0.07, "guest_Bader_charge_e": -0.7, "segregation_energy_eV": -1.32}}, {"form": "interstitial, 1.6 Å from the plane, towards the Ta", "such_places_per_nm2": 0.87, "r²SCAN": {"nearest_site_of_the_clean_cell_A": 1.84, "guest_to_neighbours_A": {"Ta": [1.92, 1.94, 1.94, 2.0]}, "guest_Voronoi_volume_A3": 10.3, "largest_move_of_the_host_A": 0.08, "guest_Bader_charge_e": -0.7, "segregation_energy_eV": -1.29}}, {"form": "interstitial, 1.6 Å from the plane, towards the Ta", "such_places_per_nm2": 0.87, "r²SCAN": {"nearest_site_of_the_clean_cell_A": 1.84, "guest_to_neighbours_A": {"Ta": [1.9, 1.92, 1.93, 1.93]}, "guest_Voronoi_volume_A3": 10.2, "largest_move_of_the_host_A": 0.07, "guest_Bader_charge_e": -0.71, "segregation_energy_eV": -1.27}}, {"form": "interstitial, 1.5 Å from the plane, towards the Ta", "such_places_per_nm2": 0.87, "r²SCAN": {"nearest_site_of_the_clean_cell_A": 1.89, "guest_to_neighbours_A": {"Ta": [1.93, 1.95, 1.96, 1.97]}, "guest_Voronoi_volume_A3": 10.4, "largest_move_of_the_host_A": 0.07, "guest_Bader_charge_e": -0.68, "segregation_energy_eV": -1.25}}, {"form": "interstitial, 1.6 Å from the plane, towards the Ta", "such_places_per_nm2": 0.87, "r²SCAN": {"nearest_site_of_the_clean_cell_A": 1.83, "guest_to_neighbours_A": {"Ta": [1.91, 1.92, 1.94, 1.94]}, "guest_Voronoi_volume_A3": 10.2, "largest_move_of_the_host_A": 0.09, "guest_Bader_charge_e": -0.7, "segregation_energy_eV": -1.24}}], "lowest_form": {"segregation_energy_eV": {"r²SCAN": -1.37, "PBEsol": -1.21, "RPBE": -1.23}, "agreement": "The methods agree on the sign. In r²SCAN, PBEsol and RPBE the interface binds the guest. They span 0.16 eV, or 12% of the largest."}, "cohesion": {"method": "The cell is parted between its two materials by 13 Å of vacuum, with a dipole correction, and relaxed. The change in the work of separation is the guest's energy on the faces less that in its lowest form at the interface (Rice and Wang's measure), so a positive one strengthens it and a negative one embrittles it. This is ideal brittle parting, with no plasticity, and it matters only as far as the guest gathers there. r²SCAN relaxed 6 of the potential's forms on the faces. The two materials stay joined at the cell's second interface.", "lab_check": "This sort missed its lab check, of the sign of a guest's effect on adhesion. With the guest in the lowest form that counted on either face, r²SCAN (in some cases r²SCAN+rVV10) had the right sign in 12 of 13 cases where it lowers a measured adhesion, and in 6 of 11 where it raises one (3 of 11 before we found values on oxides' faces unsound, and stopped counting them). With the guest kept on the wire's face those were 9 of 13 and 9 of 11. Most of the measurements are loose, and a bare face can be far more reactive than a real one.", "doubts": ["Some of these results are doubtful; see the notes after them."], "with_the_guest_on_the_face_of_the_wire": {"form": "added, 1.1 Å beyond the outermost plane of the face of CoSi", "r²SCAN": {"guest_to_neighbours_A": {"Co": [1.67], "Si": [1.67]}, "largest_move_of_the_host_A": 0.09, "guest_Bader_charge_e": -0.57, "change_in_work_function_eV": -0.04, "segregation_energy_eV": -1.29}, "change_in_work_of_separation_eV_per_guest": {"r²SCAN": 0.08, "PBEsol": 0.24, "RPBE": 0.16}, "at_this_coverage": {"r²SCAN": {"J_m2": 0.01, "percent_of_the_clean_work": 0.3}}, "agreement": "The methods agree on the sign. In r²SCAN, PBEsol and RPBE it raises the work of this parting, which isn't the easiest. They span 0.16 eV, or 67% of the largest."}, "with_the_guest_on_the_face_of_the_other_material": {"form": "added, 1.1 Å beyond the outermost plane of the face of Ta", "r²SCAN": {"guest_to_neighbours_A": {"Ta": [2.01, 2.05, 2.06]}, "largest_move_of_the_host_A": 0.07, "guest_Bader_charge_e": -0.61, "change_in_work_function_eV": -0.03, "segregation_energy_eV": -1.98}, "change_in_work_of_separation_eV_per_guest": {"r²SCAN": -0.61, "PBEsol": -0.51, "RPBE": -0.58}, "at_this_coverage": {"r²SCAN": {"J_m2": -0.08, "percent_of_the_clean_work": -2.2}}, "agreement": "The methods agree on the sign. In r²SCAN, PBEsol and RPBE it lowers the work of separation of the interface. They span 0.10 eV, or 16% of the largest."}, "notes_on_the_results": {"doubts": ["In r²SCAN and RPBE, on the faces, the cell without the guest is magnetic, which may be an artefact.", "The clean CoSi parts more easily within itself, so this isn't where the joint would break, and its own atoms may also gain by staying on the other face."]}}, "structure": {"about": "The lowest form at the interface, relaxed in r²SCAN, in Å, from the guest outwards. The interface is normal to z.", "cell": [[8.764, 0.0, 0.0], [-4.382, 13.147, 0.0], [-0.828, -0.681, 22.894]], "atoms": "H 0.00 0.00 0.00; Ta -1.48 0.97 -0.81; Ta -0.50 -1.77 -0.64; Ta 1.68 0.91 -0.50; Ta 0.54 -0.43 1.86; Ta -0.37 2.20 1.80; Si 0.60 1.01 -2.72; Ta -2.38 -0.38 1.85; Ta 2.44 -1.81 -0.45; Co 1.54 -1.06 -2.62; Si -0.59 -1.13 -3.32; Ta 0.63 3.61 -0.47; Co -2.65 -1.06 -2.52; Ta 1.39 -3.02 1.94; Ta 2.58 2.25 1.79; Ta -1.51 -3.01 1.90; Ta -3.45 -1.82 -0.34; Ta 3.45 -0.41 1.89; Co -1.46 1.02 -3.60; Si 0.91 -3.24 -2.48; Ta -2.21 3.68 -0.50; Ta -3.27 2.23 1.80; Co 1.69 3.07 -2.61; Ta -4.31 0.79 -0.48; Ta 0.32 -4.39 -0.32; Ta -1.36 0.94 4.13; Si -0.61 3.19 -3.09; Ta 1.54 0.90 4.17; Co 2.93 0.97 -3.37; Ta -0.49 -1.68 4.23; Si -3.58 0.97 -2.85; Si 3.82 -1.12 -2.73; Co -1.43 -3.43 -3.13; Co -2.85 3.01 -2.67; Si 1.63 -0.29 -4.78; Ta -2.46 -4.41 -0.40; Ta 2.43 -1.70 4.24; Co 0.71 1.97 -4.77; Co 0.74 -2.46 -4.66; Ta -1.20 4.86 1.85; Ta 0.64 3.53 4.10; Ta 1.69 4.88 1.83; Ta 3.34 -4.33 -0.62; Si -2.79 -0.33 -4.81; Co 2.95 -3.35 -3.35; Ta 4.31 -3.06 1.93; Co -0.52 -0.26 -5.64; Ta -3.43 -1.74 4.23; Ta -2.25 3.52 4.14; Si 0.84 5.27 -2.56; Ta -4.27 0.93 4.16; Ta -0.67 -5.68 1.93; Ta 0.37 -4.33 4.22; Si -1.40 1.93 -5.65; Si -1.43 -2.53 -5.44; Ta -5.16 3.48 -0.70; Si -0.56 -5.59 -2.77; Co 1.71 -5.55 -2.43; Ta -0.24 6.30 -0.48; Co -1.48 5.32 -3.18; Ta 2.32 -5.62 1.93; Co -3.67 1.93 -4.85; Si 1.59 4.08 -4.77; Si 2.94 1.88 -5.58; Si 5.11 -3.36 -2.50; Ta -2.54 -4.37 4.29; Ta -4.16 4.83 1.82; Ta 0.54 -0.42 6.66; Si 3.00 -2.46 -5.48; Si 1.59 -4.69 -4.64; Si -4.98 3.18 -3.43; Co 3.84 -0.23 -5.65; Si -2.77 4.09 -4.73; Si -3.73 5.19 -2.51; Ta -2.41 -0.33 6.42; Ta 3.33 -4.30 4.29; Ta -0.37 2.17 6.58; Co -0.56 4.16 -5.60; Ta -3.10 6.26 -0.32; Si 0.77 1.07 -6.96; Co 1.65 -1.18 -6.88; Co -0.54 -4.63 -5.53; Ta 2.57 2.29 6.37; Co 5.11 -2.42 -4.59; Ta 1.39 -3.05 6.51; Ta -1.43 -3.00 6.54; Ta 3.53 -0.28 6.50; Si 3.78 -5.56 -3.20; Co -2.73 -1.21 -6.88; Ta -5.14 3.56 4.13; Ta -0.20 6.20 4.23; Si 0.78 -3.33 -6.87; Ta -3.34 2.34 6.56; Co 1.65 3.23 -6.91; Si -0.60 -1.13 -7.73; Co 0.71 6.28 -4.65; Ta 5.21 -5.65 1.92; Si -3.61 1.07 -6.99; Co -1.46 1.04 -7.83; Ta -3.15 6.14 4.20; Co -2.73 3.25 -6.92; Ta -1.17 4.79 6.46; Ta 1.61 4.79 6.36; Co 3.86 -4.64 -5.52; Si -1.44 6.26 -5.42; Co 2.91 1.04 -7.83; Si -0.59 3.29 -7.77; Co 5.91 -5.64 -2.51; Co -4.93 4.15 -5.62; Co -1.47 -3.38 -7.73; Ta -6.03 6.10 -0.56; Ta 4.29 -2.98 6.83; Co -5.84 5.34 -3.38; Co -3.67 6.32 -4.56; Si 3.78 -1.13 -7.73; Ta -0.65 -5.72 6.57; Co -1.39 -1.00 8.62; Si 1.99 1.10 8.53; Si 0.78 5.46 -6.91; Si 6.01 -4.68 -4.63; Si -2.18 1.20 8.56; Co 2.92 -3.38 -7.73; Ta 2.24 -5.75 6.46; Co 1.65 -5.57 -6.79; Co 2.83 -1.09 8.65; Si 5.16 -3.33 -6.85; Ta -4.12 4.88 6.68; Si 1.58 -0.30 -9.11; Co 0.71 1.96 -9.10; Co -1.49 3.47 8.57; Co 0.73 -2.46 -9.01; Si 0.72 -1.00 9.39; Si -0.58 -5.52 -7.68; Co -0.10 1.30 9.40; Si -3.60 5.47 -6.90; Si -2.79 -0.29 -9.09; Si 0.80 3.48 8.83; Co -1.47 5.41 -7.78; Ta -6.06 6.16 4.17; Si -2.43 -3.10 8.80; Si 2.16 -3.15 8.88; Si -3.67 -0.94 8.89; Si -4.98 3.28 -7.77; Co 2.92 5.41 -7.78; Co -0.11 -3.13 9.47; Co -0.55 -0.23 -9.96; Co -3.66 1.96 -9.10; Si -5.78 6.30 -5.47; Si 1.60 4.10 -9.15; Si 3.79 -5.52 -7.67; Co -1.42 -5.13 8.72; Si -1.41 -2.49 -9.85; Si -1.43 1.90 -9.98; Ta 5.23 -5.69 6.76; Si 1.61 -4.70 -9.06; Co -4.55 1.25 9.22; Si -2.78 4.10 -9.16; Si -3.63 3.44 9.25; Co 3.11 -5.16 8.65; Si 2.97 1.91 -9.97; Si 2.96 -2.50 -9.86; Si -2.31 5.76 8.59; Si 0.82 -5.28 9.19; Co 5.10 -2.46 -9.00; Co 6.03 -5.55 -6.81; Co 3.84 -0.23 -9.94; Co -0.07 5.65 9.19; Co -5.70 3.55 8.48; Co -0.54 4.14 -10.02; Co 2.09 0.35 10.71; Co -2.33 0.31 10.66; Co -0.54 -4.65 -9.92; Co 4.27 -3.06 9.64; Co 0.73 6.31 -9.05; Si -1.44 -1.81 10.82; Si -1.42 2.58 10.74; Si 2.95 2.59 10.65; Co 1.63 -1.18 -11.21; Si 0.76 1.08 -11.34; Si 2.96 -1.79 10.90; Co -2.72 -1.17 -11.16; Co 3.84 -4.67 -9.92; Co -3.66 6.32 -9.06; Si 0.77 -3.33 -11.26; Co 2.09 -4.10 10.86; Co 2.07 4.73 10.63; Si -1.40 6.26 -9.92; Co -2.30 -4.02 10.87; Si 5.99 -4.71 -9.06; Co 1.67 3.21 -11.29; Co -2.27 4.75 10.69; Co -4.44 5.75 9.46; Co -4.93 4.14 -10.04; Si -3.62 1.07 -11.40; Si 5.17 -5.32 9.47; Co -2.75 3.21 -11.33; Si -6.48 5.82 8.54; Si -1.41 -6.17 10.83; Co 1.67 -5.57 -11.22; Si 0.79 5.43 -11.42; Si 5.16 -3.32 -11.19; Si 3.00 -6.21 10.78; Si -5.79 6.26 -9.94; Si -3.61 5.45 -11.35; Co 6.02 -5.57 -11.23"}, "notes_on_the_results": {"doubts": ["r²SCAN gives CoSi moments here that are probably that functional's error, and which have moved its values at such interfaces by up to about 30%. So the other methods are the better guide.", "In its lowest form at the interface the guest has slipped into or just under the first layer of the Ta, and deeper places there may be lower still.", "In r²SCAN, at the interface, the cell without the guest is magnetic, which may be an artefact."]}, "run_times": ["relaxations with the learned potential PET-MAD, which propose the guest's sites, 4 runs (128 to 204 atoms): 167 to 412 s each on 16 vCPUs (AMD EPYC, Intel Xeon).", "r²SCAN relaxation, 4 runs (128 to 129 atoms): 131 to 432 s each on 8 vCPUs (AMD EPYC, Intel Xeon).", "r²SCAN single point, with a search for lower electronic states, in the DFT code, 3 runs (128 to 204 atoms): 32 to 359 s each on one H200.", "r²SCAN single point, with a search for lower electronic states, in the DFT code, 2 runs (129 atoms): 524 to 620 s each on 16 vCPUs (AMD EPYC).", "PBEsol stresses of the perfect crystal, for its lattice, in the DFT code (8 atoms): 11 s on 16 vCPUs (AMD EPYC).", "PBEsol single point, with a search for lower electronic states, in the DFT code (129 atoms): 245 s on 16 vCPUs (Intel Xeon).", "PBEsol single point, with a search for lower electronic states, in the DFT code (128 atoms): 21 s on one H200.", "RPBE stresses of the perfect crystal, for its lattice, in the DFT code (8 atoms): 11 s on 16 vCPUs (AMD EPYC).", "RPBE single point, with a search for lower electronic states, in the DFT code (129 atoms): 238 s on 16 vCPUs (AMD EPYC).", "RPBE single point, with a search for lower electronic states, in the DFT code, 6 runs (128 to 205 atoms): 24 to 85 s each on one H100.", "r²SCAN relaxation, 2 runs (204 atoms): 19 to 52 s each on one H200.", "r²SCAN relaxation, 11 runs (204 to 205 atoms): 377 to 1,988 s each on 16 vCPUs (AMD EPYC, Intel Xeon, Intel Xeon 6975P-C).", "r²SCAN single point, with a search for lower electronic states, in the DFT code, 6 runs (205 atoms): 1,877 to 3,515 s each on 32 vCPUs (AMD EPYC, Intel Xeon).", "PBEsol single point, with a search for lower electronic states, in the DFT code, 5 runs (204 to 205 atoms): 29 to 82 s each on one H100.", "r²SCAN relaxation, 7 runs (204 to 205 atoms): 43 to 62 s each on one H100.", "r²SCAN single point, with a search for lower electronic states, in the DFT code, 2 runs (205 atoms): 159 to 180 s each on one H100."]}